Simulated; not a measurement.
{"formula": "Na3IrO4", "space_group": "Cmmm", "property": "Mössbauer parameters", "of": {"nucleus": "193Ir"}, "method": {"name": "r²SCAN", "program": "dft", "known_error": "These runs use the DFT code's usual PAW data, as the ground state did."}, "notes": ["The hyperfine field rests on the calculated magnetic order, leaves out its orbital and dipolar parts, which can be as large, and isn't given as a value. It has hardly been tested at this nucleus, and may be several times off.", "Spin–orbit coupling is left out, which can move the gradients at and beside Ir. In our tests it moved some heavy elements' by next to nothing, and Bi's in Bi₂Se₃ by over half.", "The gradients are those of the magnetic state, whose order, uneven filling of the orbitals or slight distortion can give a site a gradient or an asymmetry that the structure's symmetry forbids.", "The gradient at Ir depends on how its open d shell is filled, which spin–orbit coupling, left out here, can change. In our tests on four salts of Fe with nearly degenerate d orbitals, the splittings were mostly 1.6 to 3 times too large.", "The remaining notes are on the crystal's structure and ground state.", "The magnetic orders were compared without spin–orbit coupling, which is strong on Ir, and can change which is lowest.", "r²SCAN can choose the wrong magnetic order, or give one to a crystal that really has none."], "caution": "The crystal's structure or ground state is in some doubt; see the notes after the results.", "values": {"sites": {"Ir": {"isomer_shift_mm_per_s": -0.05, "quadrupole_splitting_mm_per_s": -2.77, "Vzz_1e21_V_per_m2": -17.5, "asymmetry": 0.4, "Vzz_axis": "along b (towards a neighbouring O)", "contact_hyperfine_field_T": null}}}, "structure": {"cell": {"a": 6.399, "b": 9.073, "c": 3.183}, "sites": [["Na", "2a", 0, 0, 0], ["Na", "4f", 0.25, 0.25, 0.5], ["Ir", "2b", 0.5, 0, 0], ["O", "4h", 0.2958, 0, 0.5], ["O", "4i", 0, 0.2903, 0]], "relaxed_in": "r²SCAN", "starting_structure": "a calculated one, made by putting other elements into a structure from the Materials Project or the Crystallography Open Database and relaxing it with the learned potential PET-OMat"}, "ground_state": {"method": "r²SCAN", "program": "dft", "energy_above_hull_meV_per_atom": 18, "magnetic_order": "antiferromagnetic"}, "notes_on_the_results": {"notes": ["The parameters are for atoms at rest. Velocities are for the γ ray of 73 keV. The splitting has the sign of eQVzz, for the ground level's tabulated quadrupole moment Q of +751 mb (Stone, IAEA, INDC(NDS)-0833, 2021).", "At Ir the calculation gives a contact hyperfine field of size 64.8 T.", "By Löwdin's projections in the DFT code, Ir's d orbitals hold 6.84 electrons, and dxy + dx²−y² − (dxz + dyz)/2 − dz² is +0.38, with z along the axis of Vzz. These counts move charge from anions to cations, so they compare only between sites with like neighbours, and to about 0.03 electron. A positive imbalance makes Vzz more positive, but uneven p orbitals, which aren't counted, often outweigh it.", "The isomer shift is against Ir metal, from the density at the nucleus by a straight line that is fitted to the measured shifts of 7 sites. So few sites make the known error itself unsure, and five of them are complex ions, which we calculated in salts of our own choice.", "The remaining notes are on the crystal's structure and ground state.", "The crystal lies 18 meV per atom above another structure of this formula, one from our own calculations in space group C2/m.", "Without a U, the gap in r²SCAN of a compound with moments on an open d shell can be several times too narrow.", "By the formula's charges, its Ir has four 5d electrons, and in an octahedron spin–orbit coupling usually leaves such an ion with no moment (J = 0). So the real crystal may well have no moments on Ir, and no order of them. In our tests K₂OsBr₆ and Ba₂YIrO₆ kept their moments even with the coupling, though both are really non-magnetic (Warzanowski et al., doi:10.1103/PhysRevB.108.125120, 2023; and Hammerath et al., arXiv:1707.06027, 2017)."]}, "run_times": {"this_property": ["r²SCAN single point with electric field gradients (16 atoms, 192 k-points, spin-polarised): 58 s on 4 vCPUs (Intel Xeon).", "r²SCAN single point (16 atoms, 192 k-points, spin-polarised): 15 s on 16 vCPUs (Intel Xeon).", "Together these used 7.9 vCPU-minutes."]}}